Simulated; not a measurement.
{"material": "amorphous B₄₂Si₂₉H₁₆N₁₃ at 2.162 g/cm³", "nominal_atomic_percent": {"B": 42.0, "H": 16.0, "N": 13.0, "Si": 29.0}, "how_its_cells_were_made": "Learned potentials (NEPs) cooled 6 melts of about 113 atoms (starting temperature 2700 to 3100 K) at 5.8 to 26 K/ps, at the stated density. Of several coolings of each, the amorphous one of lowest energy was annealed by the learned potential PET-MAD. The amorphous ones were 6 from NEP89. VASP, in r²SCAN+rVV10 without spin, then relaxed each glass's atoms at 0 K. Springs hindered gas molecules from forming while it was hot. The density is an input. So fast a quench leaves far more dangling bonds than a real film has, and the composition may really crystallise or unmix.", "cell": "Number 2 of 6. One cell's values scatter about the glass's.", "atoms_in_the_cell": {"B": 48, "H": 18, "N": 14, "Si": 33}, "structure": {"method": "A learned potential's quench, last relaxed in r²SCAN+rVV10 by our DFT code.", "cubic_cell_side_angstrom": 10.843, "positions_angstrom": {"B": [[6.94, 5.05, 0.79], [10.49, 0.6, 3.3], [9.59, 1.21, 1.82], [2.25, 5.96, 1.62], [10.59, 6.95, 6.62], [5.21, 1.12, 10.82], [9.71, 10.3, 2.14], [10.75, 1.61, 0.46], [9.19, 7.05, 4.11], [6.65, 2.15, 0.13], [7.39, 9.4, 1.06], [0.13, 8.58, 7.32], [4.27, 2.02, 8.19], [0.24, 2.0, 2.25], [5.44, 1.65, 4.97], [9.88, 0.09, 0.44], [4.59, 8.72, 3.92], [2.81, 7.34, 4.83], [10.02, 7.42, 8.3], [6.6, 1.0, 9.66], [5.99, 1.55, 8.08], [0.0, 8.32, 5.63], [6.98, 2.83, 9.2], [0.82, 0.14, 0.0], [4.12, 3.63, 8.78], [9.44, 9.14, 7.99], [5.76, 4.34, 9.14], [0.59, 9.98, 2.78], [5.05, 2.74, 0.59], [0.15, 9.71, 1.05], [9.25, 7.81, 5.56], [1.49, 1.36, 1.18], [5.28, 7.04, 5.71], [3.97, 2.24, 9.99], [2.51, 1.5, 3.78], [5.6, 3.19, 7.88], [8.27, 7.93, 8.35], [3.57, 5.28, 5.86], [9.74, 9.46, 6.25], [4.91, 0.7, 9.17], [1.36, 0.73, 2.82], [8.19, 8.74, 6.76], [8.64, 2.78, 8.77], [5.85, 8.92, 1.62], [4.56, 4.02, 10.4], [1.68, 10.47, 1.47], [7.06, 9.63, 5.88], [6.27, 3.83, 10.72]], "H": [[9.48, 10.07, 8.74], [2.42, 2.06, 1.02], [6.2, 5.73, 1.43], [4.71, 2.81, 1.74], [2.83, 1.99, 10.17], [3.45, 8.79, 2.93], [4.4, 6.75, 9.72], [1.8, 10.02, 5.13], [9.77, 4.14, 1.01], [6.43, 7.06, 5.31], [8.31, 1.3, 4.56], [4.95, 0.29, 0.79], [6.07, 5.44, 8.8], [1.19, 9.09, 7.82], [2.75, 9.95, 1.31], [2.76, 6.23, 8.43], [6.02, 5.68, 3.37], [3.94, 4.88, 0.08]], "N": [[4.93, 5.63, 6.18], [4.3, 7.31, 4.44], [2.49, 6.24, 5.65], [2.52, 2.92, 3.73], [3.59, 6.2, 2.14], [5.18, 3.06, 5.02], [1.45, 4.76, 1.5], [1.87, 7.31, 1.15], [8.43, 9.37, 2.3], [4.72, 8.46, 0.84], [5.77, 8.96, 3.05], [1.34, 4.37, 7.26], [0.41, 4.69, 4.35], [4.2, 9.66, 4.99]], "Si": [[8.59, 6.53, 6.99], [8.45, 6.34, 0.48], [7.99, 10.7, 10.56], [3.71, 3.84, 4.54], [3.38, 7.87, 1.7], [7.17, 9.69, 3.76], [0.25, 7.8, 0.83], [9.15, 7.65, 2.31], [4.55, 5.78, 3.46], [7.81, 2.15, 1.77], [10.38, 6.43, 10.0], [2.62, 1.24, 7.18], [0.93, 5.46, 5.93], [0.8, 2.73, 7.53], [1.08, 3.73, 2.95], [5.0, 8.07, 10.01], [8.65, 4.34, 1.98], [5.94, 4.17, 6.21], [1.95, 10.54, 8.93], [3.75, 0.48, 5.09], [2.44, 4.78, 8.61], [10.5, 2.85, 9.71], [5.06, 9.03, 6.43], [9.69, 0.52, 5.27], [1.36, 8.81, 4.35], [0.95, 4.65, 10.56], [7.31, 8.06, 10.09], [6.98, 1.18, 3.7], [6.51, 0.55, 6.4], [9.38, 2.38, 6.89], [4.18, 9.72, 8.63], [8.29, 4.36, 5.96], [9.54, 5.1, 4.06]]}}, "density": {"method": "It's an input.", "g_per_cm3": 2.16}, "pressure": {"method": "The static pressure at that density, in r²SCAN+rVV10 by our DFT code.", "known_error": "It was within 1.5 GPa of VASP's in 19 films. It depends on the quench, and isn't a prediction of a deposited film's stress.", "gpa": -0.9}, "thermal_conductivity": {"method": "Calculated by the harmonic theory of Allen and Feldman, in r²SCAN+rVV10 without spin, by our plane-wave PAW DFT code. That relaxed the cell's atoms again at its volume, to 0.003 eV/Å, and found its force constants by perturbation theory, at 500 eV and the k-point (¼, ¼, ¼). They were interpolated to 4×4×4 wavevectors. The long-ranged forces of the Born charges are left out in this cell, where the filled and empty levels at that k-point, which may be a defect's, lie within 0.5 eV, and the levels there are smeared by 0.05 eV. A mode's diffusivity sums its couplings to the others by the heat flux, and we gave that sum's delta function a Gaussian's standard deviation of 1.7 meV, which is four spacings of the lower half of the modes. The modes have Bose–Einstein statistics, and the structure is frozen at every temperature. Anharmonicity, the long free paths of sound waves, any electrons' heat and a film's interfaces are left out.", "known_error": "It failed its check, and can read far too low. For 17 films of silicon nitride, silicon and carbon at room temperature, it gave a median 0.7 of the measured value, and 0.4 to 1.0 for eight in ten. It told them apart no better than one constant does. Hydrogenated silicon came out at a third of the measured value, and a bulk diamond-like carbon at under a tenth. Three carbon films read 0.8 to 1.5 at room temperature, and 0.4 to 0.9 at 100 K.", "cautions": ["Some of these results are doubtful; see the notes after them."], "at_300_k_w_per_m_k": 0.773, "along_x_y_and_z_at_300_k_w_per_m_k": [0.765, 0.772, 0.782], "by_temperature_w_per_m_k": {"100 K": 0.381, "150 K": 0.545, "200 K": 0.652, "250 K": 0.724, "300 K": 0.773, "400 K": 0.833, "500 K": 0.866, "600 K": 0.886}, "notes_on_the_results": {"cautions": ["In this cell, halving or doubling the Gaussian changes the value at 100 K by 16%."]}}, "run_times": ["r²SCAN+rVV10 relaxation, perturbation theory and Allen–Feldman sums in our DFT code (113 atoms): 585 s on 16 vCPUs (AMD EPYC)."]}